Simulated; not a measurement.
{"formula": "CoHf3S6", "space_group": "R-3", "property": "orbital make-up of the electronic states", "method": {"name": "r²SCAN, with Löwdin's projections of the states", "program": "our DFT code", "known_error": "In our tests on 61 crystals, our DFT code and VASP agreed within 0.05 eV on a centre and 1 point on a share nine times in ten, but another choice of orbitals often changes a share by 10 to 60% of itself, and typically moves a centre by 0.1 eV, or by 0.3 for an early metal's d and 0.7 for a metal's p."}, "notes": ["Our DFT code projects the states on free atoms' orbitals, made orthogonal by Löwdin's method, and our own script averages over energy, so counts and shares are approximate.", "A shell's centre is the mean energy of the middle 80% of its filled states, over all its element's atoms, and its marks are the means around their 10% and 90% points. Its count includes its share of the bonds, so a formally empty shell has one too.", "Energies are from the Fermi level, and states are counted down to −12 eV, or −17 for Hf 5d and S 3p. A shell may have gaps between its marks, so its centre is a mean and needn't be a level. Weight in a distant band can pull a mark far out, and the centre too.", "Densities of states are of both spins, and are converged to about 5%, except beside narrow peaks and in dips. Those at the Fermi level are averaged over about 0.1 eV, so beside a steep edge they take in its tail.", "The rest of the states lies in shells that aren't named, such as most elements' outer s, or in no orbital, as between the atoms. Most metals' empty p shells aren't projected on, so their neighbours' counts and shares take in part of that weight.", "These states are calculated without spin–orbit coupling, which would split Hf 5d.", "The remaining notes are on the crystal's structure and ground state.", "Without a U, r²SCAN can turn an insulating sulfide or selenide with moments into a metal, as r²SCAN did GaV₄S₈ in our tests, though most such metals had no gap in HSE06 either.", "r²SCAN can give a metal moments that are too large, or that the real one lacks, and can choose the wrong order.", "r²SCAN puts the magnetic metals Cr, Fe and Co too low in energy beside many of their compounds, so this crystal's energy above the hull may be too high."], "caution": "The crystal's structure or ground state is in some doubt; see the notes after the results.", "structure": {"cell": {"a": 6.207, "c": 17.445}, "sites": [["Co", "3a", 0, 0, 0], ["Hf", "3b", 0, 0, 0.5], ["Hf", "6c", 0, 0, 0.1701], ["S", "18f", 0.0035, 0.3295, 0.081]], "relaxed_in": "r²SCAN", "starting_structure": "a calculated one from the Materials Project"}, "values": {"filled_shells": {"Co 3d": {"electrons_per_atom": 7.7, "centre_eV": -2.15, "lower_mark_eV": -4.8, "upper_mark_eV": -1.1}, "Hf 5d": {"electrons_per_atom": 2.8, "centre_eV": null, "lower_mark_eV": null, "upper_mark_eV": -1.3}, "S 3p": {"electrons_per_atom": 4.6, "centre_eV": -4.48, "lower_mark_eV": -6.4, "upper_mark_eV": -2.6}}, "states_at_the_fermi_level_per_eV_per_atom": 0.31, "mean_states_per_eV_per_atom_in_ranges_from_the_fermi_level": {"−1.5 to 0 eV": 0.3, "−0.3 to 0 eV": 0.25, "0 to 0.3 eV": 0.31, "0 to 1.5 eV": 0.47}, "shares_at_the_fermi_level_percent": {"Hf 5d": 65, "S 3p": 17, "Co 3d": 10, "the rest": 8}, "states_at_the_fermi_level_per_eV_per_atom_of_its_element": {"Co 3d": 0.32, "Hf 5d": 0.66, "S 3p": 0.087}}, "ground_state": {"method": "r²SCAN", "program": "our DFT code", "energy_above_hull_meV_per_atom": 57, "magnetic_order": "ferromagnetic", "kind_of_order_is_decided_in_this_method": false}, "notes_on_the_results": {"notes": ["Part of Hf 5d lies far down, among the s bands, which pull its lower mark down to −12.6 eV, and can pull its centre too, which comes out at −5.10 eV, so neither is given as a value.", "Within 1.5 eV of the Fermi level the density of states, per eV and atom and averaged over about 0.1 eV, is highest (0.88) at −1.10 eV. It stays above half of that from −1.28 to −0.98 eV. Unaveraged, it is under 0.002, as in a gap or a very light band, from about −0.83 to −0.58 eV.", "The remaining notes are on the crystal's structure and ground state.", "The magnetic order is undecided, since the lowest states are too close to rank with confidence."]}, "run_times": {"this_property": ["Our DFT code, r²SCAN single point with density of states (10 atoms, 7×7×7 k-mesh, 13×13×13 k-mesh for the density of states, spin-polarised): 59 s on 16 vCPUs (AMD EPYC)."]}}